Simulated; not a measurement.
{"material": "amorphous Sb₁₂Te₇₈S₁₀", "family": "selector and phase-change alloys", "design": {"base": "Te", "second": "S", "second_percent": 10, "third": "Sb", "third_percent": 12, "fourth": null, "fourth_percent": 0}, "nominal_atomic_percent": {"S": 10.0, "Sb": 12.0, "Te": 78.0}, "method": "One cell of this glass. A learned potential (a NEP) made a melt of about 100 atoms at 1400 K. The DFT code then cooled it on r²SCAN+rVV10's own forces, from 1200 to 300 K at 14 K/ps under 0.3 GPa, at Γ, with large-core PAW datasets, a cutoff of 300 eV, a smearing of 0.15 eV, steps of 7 fs and a loose convergence of the electrons. It then relaxed the atoms and the volume at 0 K, with its usual datasets. One cell's values scatter about the glass's. The load was chosen to bring six trial glasses near their measured densities when a learned potential cooled them. So fast a quench leaves more disorder than a real glass has, and the composition may really crystallise or unmix. The DFT code calculated the cells in r²SCAN+rVV10 at Γ, without spin. A cell counts as relaxed if no force is over 0.15 eV/Å. A learned potential proposes how the ions follow a strain or a field, and directions in which it slides are pinned. That can leave one cell's modulus a fifth too high. The moduli are Voigt's averages, an upper bound. Neighbours are counted within 0.4 Å of the sum of their covalent radii but not across four-membered rings, and their means are over the atoms. The mean bond length averages each kind of bond's median. The formation energy is from the elements' crystals, in the same build and at the same cutoff but on their own k-meshes, with no correction. The electrons' responses are plain r²SCAN's. ε∞ and the Born charges are by perturbation theory, on a shifted 2×2×2 mesh. The spectrum is the DFT code's, of independent electrons on a 2×2×2 mesh, with the empty bands raised by HSE06's shift. Tauc's line is fitted where α is 100,000 to 400,000 per cm. The index is at 1550 nm, from that spectrum alone. The index leaves out the defects' absorption, below the Tauc gap or under 0.25 eV in r²SCAN. From that cut up to the foot of the range of Tauc's fit, or to 0.2 eV above the cut if that is higher, ε₂ is capped by a curve of Tauc's form, (1 − cut/E)², which is scaled to meet the spectrum there, so that ε₂ falls to zero with no step. That shape is a choice. The cut, and the share of ε₂ that the cap keeps, are the whole glass's. A nearly gapless cell's index can be a fifth from the others'. In plain r²SCAN this cell's gap is 0.69 eV at Γ, but 0.63 eV on the spectrum's mesh, so a gap at Γ overstates its band gap.", "check_against_measurements": "None of these values has been checked against measurements.", "atoms_in_the_cell": {"S": 10, "Sb": 12, "Te": 78}, "density_g_per_cm3": 5.377, "youngs_modulus_gpa": null, "mean_coordination": 2.26, "mean_bond_length_angstrom": 2.746, "formation_energy_ev_per_atom": 0.055, "static_dielectric_constant": 27.038, "refractive_index": 3.928, "tauc_gap_ev": 0.863, "bulk_modulus_gpa": null, "shear_modulus_gpa": null, "electronic_dielectric_constant": 14.297, "hse06_gap_between_levels_at_gamma_ev": 1.047, "failures": [], "structure_relaxed_by_dft": {"cubic_cell_side_angstrom": 15.36, "positions_angstrom": {"S": [[9.818, 0.581, 12.108], [0.898, 10.936, 12.55], [0.289, 11.26, 0.773], [11.524, 14.799, 8.944], [3.316, 7.201, 7.084], [8.0, 0.677, 9.089], [3.241, 12.674, 14.988], [10.723, 5.958, 7.748], [8.543, 8.537, 15.125], [9.008, 12.61, 7.706]], "Sb": [[2.611, 10.891, 1.286], [11.995, 4.985, 5.904], [10.796, 12.089, 9.332], [13.224, 11.583, 2.789], [11.534, 1.644, 13.534], [9.565, 2.171, 10.263], [3.003, 5.145, 8.373], [10.001, 11.846, 14.099], [9.392, 15.039, 7.289], [5.257, 6.874, 5.645], [0.91, 12.821, 14.203], [13.549, 14.299, 7.573]], "Te": [[12.817, 11.111, 7.205], [4.673, 12.697, 11.682], [4.641, 2.128, 10.592], [3.31, 2.704, 14.853], [9.781, 9.249, 9.64], [11.872, 4.224, 12.342], [7.661, 3.623, 11.832], [13.614, 8.967, 3.73], [2.117, 1.787, 9.408], [14.518, 6.18, 6.625], [7.278, 12.586, 4.666], [6.644, 15.089, 5.693], [2.023, 14.942, 7.708], [4.537, 7.405, 0.321], [0.571, 12.407, 5.116], [2.569, 9.469, 13.465], [11.184, 12.328, 4.623], [11.58, 8.883, 12.723], [13.571, 7.377, 9.213], [13.112, 3.179, 3.036], [8.542, 9.202, 4.65], [2.12, 3.472, 5.548], [14.437, 1.663, 7.14], [14.827, 15.298, 1.244], [3.211, 10.076, 9.49], [6.793, 10.12, 14.3], [6.147, 5.61, 14.188], [8.697, 0.773, 3.604], [13.709, 0.613, 11.258], [5.909, 12.257, 2.288], [13.622, 13.226, 11.789], [11.866, 2.63, 7.564], [0.351, 1.573, 12.942], [2.999, 12.595, 3.675], [4.069, 6.086, 10.898], [14.549, 2.418, 0.01], [9.721, 3.117, 15.209], [8.959, 3.1, 5.06], [8.11, 5.092, 3.315], [12.689, 8.696, 15.286], [0.201, 4.845, 4.067], [5.299, 3.453, 7.735], [11.001, 10.372, 1.406], [7.41, 10.542, 11.66], [13.589, 3.883, 10.177], [4.377, 11.5, 7.553], [5.398, 8.278, 9.958], [9.455, 7.181, 13.39], [11.163, 8.482, 7.358], [1.467, 9.965, 6.093], [0.933, 7.233, 13.615], [0.613, 4.562, 11.49], [10.904, 1.546, 1.783], [8.085, 5.921, 10.342], [0.722, 0.584, 3.583], [12.567, 13.033, 14.341], [5.726, 13.364, 9.299], [7.81, 4.659, 7.868], [2.398, 14.299, 11.671], [0.925, 7.09, 10.16], [9.242, 14.095, 0.358], [4.414, 0.792, 13.143], [1.052, 13.001, 9.486], [3.438, 0.272, 3.315], [14.255, 10.101, 9.448], [7.136, 8.522, 7.009], [2.914, 5.611, 1.69], [6.683, 8.402, 2.573], [10.354, 6.714, 3.281], [4.112, 3.097, 3.716], [12.336, 5.471, 1.694], [5.804, 3.41, 0.386], [12.434, 14.765, 5.037], [0.424, 6.723, 0.888], [8.839, 12.986, 11.659], [4.471, 9.117, 4.11], [1.003, 8.715, 3.641], [6.531, 14.199, 0.392]]}}, "notes_on_the_results": {"why_null": "Values of youngs_modulus_gpa, bulk_modulus_gpa and shear_modulus_gpa that aren't known to be sound are left out."}, "run_times": ["melt and quench on a learned NEP in LAMMPS, and an anneal on PET-MAD-S 1.6, of which only 4 hot melts are used here, 6 runs (100 atoms): 1,013 to 1,319 s each on 4 vCPUs (AMD EPYC).", "r²SCAN+rVV10 dynamics in the DFT code, for one of a quench's four stages, 16 runs (100 atoms): 251 to 453 s each on one H100.", "r²SCAN+rVV10 relaxation, 4 runs (100 atoms): 82 to 187 s each on 8 vCPUs (AMD EPYC).", "r²SCAN optical spectrum and HSE06 levels in the DFT code, 4 runs (100 atoms): 116 to 534 s each on 16 vCPUs (AMD EPYC, Intel Xeon).", "r²SCAN+rVV10 elastic constants in the DFT code, with the ions' moves proposed by the learned potential PET-MAD-S 1.6, 4 runs (100 atoms): 186 to 901 s each on 16 vCPUs (AMD EPYC, Intel Xeon).", "r²SCAN response to a field in the DFT code, 4 runs (100 atoms): 24 to 41 s each on one H100.", "r²SCAN+rVV10 force constants in the DFT code, along moves proposed by the learned potential PET-MAD-S 1.6, 4 runs (100 atoms): 125 to 175 s each on 16 vCPUs (AMD EPYC)."]}